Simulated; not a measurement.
{"material": "amorphous Hf₄₂Al₂₂La₁₉Zr₁₇ oxide", "nominal_atomic_percent": {"Al": 7.87, "Hf": 15.03, "La": 6.8, "O": 64.22, "Zr": 6.08}, "how_its_cells_were_made": "The learned potential PET-MAD-S 1.6 cooled 6 melts of about 100 atoms (starting temperature 4100 to 4500 K) at 90 to 99 K/ps, with its pressure corrected to DFT's, to 45% of their starting temperature, and then to 300 K in a few ps. VASP, in r²SCAN+rVV10 without spin, then relaxed each glass's atoms and volume at 0 K. Springs kept the hot anions from pairing. So fast a quench leaves more disorder than a real glass has, and the composition may really crystallise or unmix.", "cell": "Number 1 of 6. One cell's values scatter about the glass's.", "atoms_in_the_cell": {"Al": 8, "Hf": 15, "La": 6, "O": 63, "Zr": 6}, "structure": {"method": "A learned potential's quench, last relaxed in r²SCAN+rVV10 by our DFT code.", "cubic_cell_side_angstrom": 10.752, "positions_angstrom": {"Al": [[7.27, 7.33, 1.47], [8.92, 9.73, 2.73], [6.24, 2.47, 5.76], [8.27, 1.19, 4.4], [7.48, 0.48, 7.5], [2.11, 9.48, 10.59], [4.96, 8.94, 7.62], [7.66, 3.57, 8.52]], "Hf": [[2.0, 5.17, 0.49], [0.83, 3.85, 3.24], [9.44, 4.44, 0.74], [9.23, 7.98, 7.16], [9.49, 3.91, 5.96], [3.73, 2.74, 3.08], [4.31, 7.53, 0.12], [2.4, 5.2, 5.84], [10.53, 0.02, 5.99], [3.55, 8.82, 5.06], [6.95, 9.03, 9.73], [10.04, 8.79, 10.72], [10.63, 5.29, 8.63], [5.66, 4.43, 0.33], [8.98, 7.0, 3.88]], "La": [[3.96, 3.88, 8.44], [6.49, 6.22, 6.54], [1.2, 0.3, 2.37], [5.57, 10.11, 2.54], [0.9, 1.81, 9.08], [8.21, 1.28, 0.35]], "O": [[8.81, 4.56, 9.51], [1.89, 9.32, 3.79], [1.12, 8.8, 1.11], [9.74, 3.46, 2.61], [8.33, 5.93, 2.09], [8.69, 10.05, 9.79], [3.94, 10.74, 5.02], [10.13, 2.66, 0.09], [0.75, 5.59, 2.23], [3.2, 9.12, 7.23], [6.08, 0.21, 0.03], [2.61, 3.29, 6.55], [0.32, 8.88, 6.54], [8.99, 10.29, 7.15], [5.17, 2.19, 7.17], [9.38, 5.86, 7.05], [10.38, 3.48, 7.7], [2.04, 0.57, 0.19], [6.08, 5.74, 4.16], [4.63, 2.82, 10.66], [0.07, 5.7, 10.66], [7.71, 0.42, 2.85], [4.72, 2.46, 4.75], [5.77, 6.26, 1.35], [7.6, 8.46, 2.85], [0.53, 4.41, 5.12], [7.13, 0.89, 5.81], [5.14, 4.07, 2.39], [7.45, 3.67, 1.06], [4.62, 8.2, 3.42], [3.93, 5.46, 10.42], [6.06, 8.52, 0.76], [1.67, 4.14, 9.45], [2.76, 6.91, 4.61], [9.73, 10.49, 4.14], [3.0, 6.73, 1.7], [3.79, 9.53, 0.41], [8.55, 5.13, 4.57], [8.17, 7.79, 5.48], [9.98, 8.2, 2.43], [6.24, 4.46, 9.14], [2.98, 4.58, 3.9], [1.36, 0.83, 6.78], [9.61, 1.92, 5.41], [9.76, 10.45, 1.3], [5.25, 8.17, 6.09], [7.43, 3.71, 6.72], [7.82, 1.81, 8.67], [0.06, 7.03, 4.49], [4.03, 1.09, 1.99], [10.38, 7.52, 8.88], [4.23, 5.45, 6.64], [5.15, 7.96, 9.08], [2.51, 7.79, 9.83], [6.15, 10.18, 8.09], [7.56, 7.84, 8.17], [3.28, 1.37, 8.69], [0.8, 9.71, 9.36], [1.48, 6.18, 7.44], [7.31, 2.73, 4.21], [8.32, 7.73, 0.09], [1.84, 2.08, 3.71], [2.22, 3.55, 1.57]], "Zr": [[7.23, 4.38, 3.14], [4.14, 0.9, 10.57], [1.19, 7.58, 2.94], [4.31, 6.13, 3.27], [1.54, 8.18, 8.06], [3.4, 1.43, 6.39]]}}, "density": {"method": "The volume that VASP's r²SCAN+rVV10 gave after the learned potential's quench.", "known_error": "It was 4% from the measured density (root mean square) in 45 oxide glasses and dense films.", "g_per_cm3": 7.06}, "thermal_conductivity": {"method": "Calculated by the harmonic theory of Allen and Feldman, in r²SCAN+rVV10 without spin, by our plane-wave PAW DFT code. That relaxed the cell's atoms again at its volume, to 0.003 eV/Å, and found its force constants by perturbation theory, at 500 eV and Γ. They were interpolated to 4×4×4 wavevectors, with the long-ranged forces of the Born charges. A mode's diffusivity sums its couplings to the others by the heat flux, and we gave that sum's delta function a Gaussian's standard deviation of 1.2 meV, which is four spacings of the lower half of the modes. The modes have Bose–Einstein statistics, and the structure is frozen at every temperature. Anharmonicity, the long free paths of sound waves, any electrons' heat and a film's interfaces are left out.", "known_error": "It usually reads low, and it failed its check on films. For about 55 bulk oxide glasses at room temperature, it gave a median 0.8 of the measured value, and 0.65 to 1.1 for eight in ten. About a quarter of those were measured as diffusivities, which we multiplied by our own heat capacities. For 19 oxide and nitride films the median was 0.8 too, but that range was 0.5 to 1.6, and it predicted the changes between one laboratory's films no better than assuming none. In–Zn and In–Ga–Zn oxides read 0.45 to 0.75, and no oxide of Hf or Zr could be checked. Other temperatures are nearly unchecked, and the cold values can be much lower still, as Si₃N₄'s was at 100 K.", "at_300_k_w_per_m_k": 0.807, "along_x_y_and_z_at_300_k_w_per_m_k": [0.813, 0.801, 0.809], "by_temperature_w_per_m_k": {"100 K": 0.369, "150 K": 0.528, "200 K": 0.651, "250 K": 0.742, "300 K": 0.807, "400 K": 0.889, "500 K": 0.935, "600 K": 0.963}}, "dielectric_response": {"method": "Perturbation theory in r²SCAN+rVV10 by our DFT code, on a shifted 2×2×2 mesh, with the ions' part from the harmonic modes at Γ. One soft mode can dominate that part in a cell.", "known_error": "These weren't themselves checked against measurements. In 356 oxide cells both constants were a median 2% above those of a method in VASP, whose static constant erred by about 25% against measured oxides. That one was 1.6 to 1.8 times too high for five of nine films with much La or Zr, and only 0.4 to 0.6 of the four highest measured constants, those of Nb₂O₅, SrTa₂O₆, LaLuO₃ and a bismuth borate.", "electronic_dielectric_constant": 4.11, "static_dielectric_constant": 18.4, "mean_born_charges_e": {"Al": 2.94, "Hf": 4.89, "La": 4.22, "O": -2.42, "Zr": 5.03}}, "run_times": ["r²SCAN+rVV10 relaxation, perturbation theory with a field and Allen–Feldman sums in our DFT code (98 atoms): 699 s on 16 vCPUs (AMD EPYC)."]}